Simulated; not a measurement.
{"formula": "La2Rh4InGe3", "space_group": "P-4m2", "property": "electric field gradients and quadrupole couplings", "method": {"name": "r²SCAN", "program": "dft", "known_error": "In our tests on 74 crystals, 83 quadrupole couplings of various elements lay typically 10% from the measured ones, and within 25% four times in five, though small ones can be far off."}, "notes": ["The gradients are for atoms at rest. Vzz is the tensor's principal value of largest size. A coupling is the size of eQVzz/h, for the isotope's tabulated quadrupole moment Q (Stone, IAEA, INDC(NDS)-0833, 2021). A site's number counts its element's sites in the structure's order.", "Spin–orbit coupling is left out, which can move the gradients at and beside In. In our tests it moved some heavy elements' by next to nothing, and Bi's in Bi₂Se₃ by over half."], "caution": "Some of these results are doubtful; see the notes after them.", "structure": {"cell": {"a": 4.286, "c": 10.502}, "sites": [["La", "2g", 0, 0.5, 0.2465], ["Rh", "1a", 0, 0, 0], ["Rh", "1b", 0.5, 0.5, 0], ["Rh", "2g", 0, 0.5, 0.6456], ["In", "1c", 0.5, 0.5, 0.5], ["Ge", "1d", 0, 0, 0.5], ["Ge", "2g", 0, 0.5, 0.878]], "relaxed_in": "r²SCAN", "starting_structure": "a calculated one from the Alexandria database"}, "values": {"sites": {"La": {"Vzz_1e21_V_per_m2": 6.32, "asymmetry": 0.13, "isotope": "139La", "quadrupole_coupling_size_MHz": 31.5, "highest_NQR_line_MHz": 6.73}, "Rh1": {"Vzz_1e21_V_per_m2": 1.19, "asymmetry": 0.0}, "Rh2": {"Vzz_1e21_V_per_m2": 1.82, "asymmetry": 0.0}, "Rh3": {"Vzz_1e21_V_per_m2": 5.12, "asymmetry": 0.24}, "In": {"Vzz_1e21_V_per_m2": -6.85, "asymmetry": 0.0, "Vzz_axis": "along c", "isotope": "115In", "quadrupole_coupling_size_MHz": 128, "highest_NQR_line_MHz": 21.3}, "Ge1": {"Vzz_1e21_V_per_m2": -4.99, "asymmetry": 0.0, "isotope": "73Ge", "quadrupole_coupling_size_MHz": 23.6, "highest_NQR_line_MHz": 3.94}, "Ge2": {"Vzz_1e21_V_per_m2": -5.39, "asymmetry": 0.16, "isotope": "73Ge", "quadrupole_coupling_size_MHz": 25.6, "highest_NQR_line_MHz": 4.25}}}, "ground_state": {"method": "r²SCAN", "program": "dft", "energy_above_hull_meV_per_atom": 34, "magnetic_order": "none"}, "notes_on_the_results": {"notes": ["By Löwdin's projections, In's p orbital along the axis of Vzz holds 0.76 electrons, and the two across it 0.65 each on average. These counts move charge from anions to cations, so they compare only between sites with like neighbours, and to about 0.03 electron. In our tests an imbalance of under 0.2 electron followed the gradient poorly.", "At La, Rh1, Rh2, Rh3, Ge1 and Ge2, a coarser mesh of k-points may change the gradient by up to a quarter, or by 0.04 × 10²¹ V/m² where it is small."]}, "run_times": {"this_property": ["r²SCAN single point with electric field gradients (10 atoms, 2,000 k-points): 29 s on 16 vCPUs (AMD EPYC).", "r²SCAN single point with electric field gradients (10 atoms, 968 k-points): 54 s on 4 vCPUs (AMD EPYC).", "r²SCAN single point (10 atoms, 432 k-points): 43 s on 4 vCPUs (AMD EPYC).", "Together these used 14 vCPU-minutes."]}}